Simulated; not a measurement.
{"formula": "Sc3TaO7", "space_group": "C222_1", "property": "dielectric response", "method": {"name": "r²SCAN perturbation theory, at 0 K", "program": "dft"}, "notes": ["The indices and the reflectance, at normal incidence, hold well below the gap and above the vibrations, and the polarisability is by Clausius and Mossotti's relation. A single permittivity is a mean over directions, and the single index and the reflectance follow from the mean electronic permittivity. The principal indices are listed lowest first, and the birefringence is their spread.", "Tensors have x along a and y in the plane of a and b, and a Born tensor is that of the atom at its site's listed position, with a row for each direction of the field. An element's sites are numbered in the structure's order.", "The listed frequencies are harmonic, at Γ and transverse, with each degenerate set given once, and a negative one is imaginary. Stability away from Γ wasn't calculated.", "The values leave out spin–orbit coupling.", "The remaining notes are on the crystal's structure and ground state.", "In a wide-gap oxide of Ti, V, Nb, Ta, Mo or W, the gap in r²SCAN is typically 0 to 15% below the measured edge of absorption, by our tests."], "caution": "The crystal's structure or ground state is in some doubt; see the notes after the results.", "structure": {"cell": {"a": 7.227, "b": 10.016, "c": 7.079}, "sites": [["Sc", "4a", 0.0466, 0, 0], ["Sc", "8c", 0.2302, 0.2649, 0.2396], ["Ta", "4a", 0.5034, 0, 0], ["O", "4b", 0, 0.1453, 0.25], ["O", "4b", 0, 0.417, 0.25], ["O", "4b", 0, 0.8743, 0.25], ["O", "8c", 0.1805, 0.367, 0.943], ["O", "8c", 0.2148, 0.3749, 0.5269]], "relaxed_in": "r²SCAN", "starting_structure": "a guess, made by putting other elements into another crystal's structure, and relaxing or resizing it with learned potentials"}, "values": {"static_permittivity": null, "electronic_permittivity": 4.69, "ionic_permittivity": null, "refractive_index": 2.17, "principal_refractive_indices": [2.122, 2.177, 2.196], "birefringence": 0.074, "reflectance_below_the_gap": 0.136, "electronic_polarisability_Å3_per_formula_unit": 16.9, "static_permittivity_tensor": null, "electronic_permittivity_tensor": [[4.74, 0, 0], [0, 4.82, 0], [0, 0, 4.5]], "born_charges_e": [{"site": "Sc1", "mean": 3.71, "tensor": [[3.49, 0, 0], [0, 3.65, -0.01], [0, -0.07, 4.0]]}, {"site": "Sc2", "mean": 4.07, "tensor": [[4.02, 0.01, 0.38], [0.14, 4.39, -0.02], [0.16, 0.04, 3.81]]}, {"site": "Ta", "mean": 6.7, "tensor": [[7.0, 0, 0], [0, 6.8, -0.51], [0, -0.88, 6.3]]}, {"site": "O1", "mean": -2.62, "tensor": [[-3.1, 0, 0.27], [0, -2.69, 0], [0.18, 0, -2.08]]}, {"site": "O2", "mean": -2.8, "tensor": [[-1.78, 0, 0.04], [0, -2.34, 0], [0.05, 0, -4.28]]}, {"site": "O3", "mean": -2.62, "tensor": [[-2.77, 0, 0.24], [0, -2.52, 0], [0.31, 0, -2.57]]}, {"site": "O4", "mean": -2.61, "tensor": [[-2.52, 1.45, 0.45], [1.35, -3.03, -0.39], [0.48, -0.61, -2.28]]}, {"site": "O5", "mean": -2.65, "tensor": [[-2.92, 0.73, -0.11], [0.62, -2.81, 0.13], [-0.32, 0.47, -2.22]]}], "infrared_active_frequencies_cm-1": [-59, 97, 104, 107, 130, 139, 145, 172, 174, 184, 190, 207, 222, 223, 227, 234, 241, 258, 267, 271, 283, 284, 300, 308, 319, 327, 332, 335, 345, 354, 392, 405, 427, 429, 461, 462, 490, 495, 497, 515, 548, 557, 622, 671, 735, 736, 752, 779, 948], "permittivity_that_each_adds": null, "other_optical_frequencies_cm-1": [112, 163, 215, 230, 260, 305, 316, 343, 356, 440, 493, 564, 602, 851], "highest_polar_longitudinal_frequency_cm-1": 950}, "ground_state": {"method": "r²SCAN", "program": "dft", "energy_above_hull_meV_per_atom": 95, "magnetic_order": "none"}, "notes_on_the_results": {"notes": ["The static permittivity is too unsure to count as a result. A vibration at Γ is imaginary, at 59i cm⁻¹, so in r²SCAN the crystal would distort, unless zero-point motion or heat holds it. The ions' response holds only at a minimum. Moving the atoms along the vibration at 59i cm⁻¹ would lower the space group to P2_1. From the electrons and the real vibrations alone, the static permittivity would be 24.6 along a, 29.7 along b and 31.7 along c, with a mean of 28.7. That leaves out a polar vibration that came out imaginary or at zero, so a real crystal's value may be far higher for a field along that vibration's dipole.", "The lowest optical vibration's kinetic energy is 73% Sc and 23% O, and the highest one's 99% O.", "By site, the lowest vibration's kinetic energy is 72% Sc1 and 15% O1.", "The remaining notes are on the crystal's structure and ground state.", "Learned potentials relaxed some other structures of this formula and put them higher, and DFT didn't calculate them, so one may still be lower."], "on_the_method": {"known_error": "In our tests against measurements, in r²SCAN, electronic permittivities under 5, in transition metals' compounds, were typically 10% off (4 crystals)."}}, "run_times": {"this_property": ["r²SCAN DFPT Γ-point phonons, permittivity and Born charges with their ground state (22 atoms, 48 k-points, further k-points of its own for the field's response): 62 s on 16 vCPUs (AMD EPYC)."]}}